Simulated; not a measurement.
{"formula": "La2Au3Al4Ge", "space_group": "P-4m2", "property": "electric field gradients and quadrupole couplings", "method": {"name": "r²SCAN", "program": "dft", "known_error": "These runs use's own PAW data, which differ from the ground state's."}, "notes": ["The gradients are for atoms at rest. Vzz is the tensor's principal value of largest size. A coupling is the size of eQVzz/h, for the isotope's tabulated quadrupole moment Q (Stone, IAEA, INDC(NDS)-0833, 2021). A site's number counts its element's sites in the structure's order.", "Spin–orbit coupling is left out, which can move the gradients at and beside Au. In our tests it moved some heavy elements' by next to nothing, and Bi's in Bi₂Se₃ by over half."], "caution": "Some of these results are doubtful; see the notes after them.", "values": {"sites": {"La": {"Vzz_1e21_V_per_m2": -6.04, "asymmetry": 0.88, "isotope": "139La", "quadrupole_coupling_size_MHz": 30.1, "highest_NQR_line_MHz": 5.9}, "Au1": {"Vzz_1e21_V_per_m2": -27.3, "asymmetry": 0.0, "Vzz_axis": "along c", "isotope": "197Au", "quadrupole_coupling_size_MHz": 361, "highest_NQR_line_MHz": 181}, "Au2": {"Vzz_1e21_V_per_m2": 4.34, "asymmetry": 0.88, "Vzz_axis": "along c (towards a neighbouring Al)", "isotope": "197Au", "quadrupole_coupling_size_MHz": 57.4, "highest_NQR_line_MHz": 32.2}, "Al1": {"Vzz_1e21_V_per_m2": -1.0, "asymmetry": 0.0, "isotope": "27Al", "quadrupole_coupling_size_MHz": 3.53, "highest_NQR_line_MHz": 1.06}, "Al2": {"Vzz_1e21_V_per_m2": -0.89, "asymmetry": 0.0, "isotope": "27Al", "quadrupole_coupling_size_MHz": 3.15, "highest_NQR_line_MHz": 0.944}, "Al3": {"Vzz_1e21_V_per_m2": 1.63, "asymmetry": 0.01, "isotope": "27Al", "quadrupole_coupling_size_MHz": 5.76, "highest_NQR_line_MHz": 1.73}, "Ge": {"Vzz_1e21_V_per_m2": -12.7, "asymmetry": 0.0, "isotope": "73Ge", "quadrupole_coupling_size_MHz": 60.0, "highest_NQR_line_MHz": 10.0}}}, "structure": {"cell": {"a": 4.455, "c": 10.42}, "sites": [["La", "2g", 0, 0.5, 0.2474], ["Au", "1a", 0, 0, 0], ["Au", "2g", 0, 0.5, 0.6284], ["Al", "1c", 0.5, 0.5, 0.5], ["Al", "1d", 0, 0, 0.5], ["Al", "2g", 0, 0.5, 0.8685], ["Ge", "1b", 0.5, 0.5, 0]], "relaxed_in": "r²SCAN", "starting_structure": "a calculated one from the Alexandria database"}, "ground_state": {"method": "r²SCAN", "program": "dft", "energy_above_hull_meV_per_atom": 0, "magnetic_order": "none"}, "notes_on_the_results": {"notes": ["At Au2, a coarser mesh of k-points changes the gradient by 6%.", "By Löwdin's projections in the DFT code, Au1's d orbitals hold 9.56 electrons, and dxy + dx²−y² − (dxz + dyz)/2 − dz² is +0.01, with z along the axis of Vzz; Au2's d orbitals hold 9.52 electrons, and dxy + dx²−y² − (dxz + dyz)/2 − dz² is 0.00, with z along the axis of Vzz. These counts move charge from anions to cations, so they compare only between sites with like neighbours, and to about 0.03 electron. A positive imbalance makes Vzz more positive, but uneven p orbitals, which aren't counted, often outweigh it.", "The gradient at Au1 and Au2 is less sure than the known error says. Those of linear gold(I) were 11 to 38% too small, and those of square-planar gold(III) up to 1.9 mm/s off, most of all where the measured one is near zero.", "At La, Al1, Al2, Al3 and Ge, a coarser mesh of k-points may change the gradient by up to a quarter, or by 0.04 × 10²¹ V/m² where it is small.", "Where the asymmetry is near 1, Vzz's sign and axis say little."]}, "run_times": {"this_property": ["r²SCAN single point with electric field gradients (10 atoms, 1,960 k-points): 3.6 min on 4 vCPUs (Intel Xeon).", "r²SCAN single point with electric field gradients on a coarser k-mesh as a check (10 atoms, 968 k-points): 39 s on 4 vCPUs (Intel Xeon).", "r²SCAN single point (10 atoms, 432 k-points): 31 s on 4 vCPUs (AMD EPYC).", "Together these used 19 vCPU-minutes."]}}